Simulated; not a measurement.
{"formula": "GdNiZn", "space_group": "P-62m", "property": "orbital make-up of the electronic states", "method": {"name": "r²SCAN, with Löwdin's projections of the states", "program": "our DFT code", "known_error": "In our tests on 61 crystals, our DFT code and VASP agreed within 0.05 eV on a centre and 1 point on a share nine times in ten, but another choice of orbitals often changes a share by 10 to 60% of itself, and typically moves a centre by 0.1 eV, or by 0.3 for an early metal's d and 0.7 for a metal's p."}, "notes": ["Our DFT code projects the states on free atoms' orbitals, made orthogonal by Löwdin's method, and our own script averages over energy, so counts and shares are approximate.", "A shell's centre is the mean energy of the middle 80% of its filled states, over all its element's atoms, and its marks are the means around their 10% and 90% points. Its count includes its share of the bonds, so a formally empty shell has one too.", "In our tests against measurement (in arXiv:1505.05245 and arXiv:2007.11150), r²SCAN put the d states of Zn and Cd 1.6 to 3.2 eV too high.", "r²SCAN puts Gd's filled 4f states about 3 eV too high, and its empty ones too low.", "Energies are from the Fermi level, and states are counted down to −12 eV, or −17 for Gd 5d and Zn 3d. A shell may have gaps between its marks, so its centre is a mean and needn't be a level. Weight in a distant band can pull a mark far out, and the centre too.", "Densities of states are of both spins, and are converged to about 5%, except beside narrow peaks and in dips. Those at the Fermi level are averaged over about 0.1 eV, so beside a steep edge they take in its tail.", "The rest of the states lies in shells that aren't named, such as most elements' outer s, or in no orbital, as between the atoms. Most metals' empty p shells aren't projected on, so their neighbours' counts and shares take in part of that weight.", "The d shell of Gd is wide enough to take in part of the neighbours' states, so its weight in the filled states and at the Fermi level can be too high.", "These states are calculated without spin–orbit coupling, which would split Gd 4f.", "The remaining notes are on the crystal's structure and ground state.", "r²SCAN can choose the wrong magnetic order in a metal."], "caution": "The crystal's structure or ground state is in some doubt; see the notes after the results.", "structure": {"cell": {"a": 7.026, "c": 3.762}, "sites": [["Gd", "3f", 0.4125, 0, 0], ["Ni", "1a", 0, 0, 0], ["Ni", "2d", "1/3", "2/3", 0.5], ["Zn", "3g", 0.7632, 0, 0.5]], "relaxed_in": "r²SCAN", "starting_structure": "a calculated one from the Open Quantum Materials Database"}, "values": {"filled_shells": {"Gd 5d": {"electrons_per_atom": 2.6, "centre_eV": -2.22, "lower_mark_eV": -5.0, "upper_mark_eV": -0.3}, "Gd 4f": {"electrons_per_atom": 7.1, "centre_eV": -4.96, "lower_mark_eV": -5.0, "upper_mark_eV": -4.9}, "Ni 3d": {"electrons_per_atom": 8.9, "centre_eV": -1.79, "lower_mark_eV": -2.6, "upper_mark_eV": -1.1}, "Zn 3d": {"electrons_per_atom": 9.9, "centre_eV": -7.2, "lower_mark_eV": -7.4, "upper_mark_eV": -7.0}}, "states_at_the_fermi_level_per_eV_per_atom": 0.69, "mean_states_per_eV_per_atom_in_ranges_from_the_fermi_level": {"−1.5 to 0 eV": 0.75, "−0.3 to 0 eV": 0.71, "0 to 0.3 eV": 0.61, "0 to 1.5 eV": 0.62}, "shares_at_the_fermi_level_percent": {"Gd 5d": 44, "Ni 3d": 21, "Gd 4f": 3, "the rest": 32}, "states_at_the_fermi_level_per_eV_per_atom_of_its_element": {"Gd 5d": 0.92, "Gd 4f": 0.052, "Ni 3d": 0.43, "Zn 3d": 0.01}}, "ground_state": {"method": "r²SCAN", "program": "our DFT code", "energy_above_hull_meV_per_atom": 6, "magnetic_order": "antiferromagnetic", "kind_of_order_is_decided_in_this_method": false}, "notes_on_the_results": {"notes": ["Within 1.5 eV of the Fermi level the density of states, per eV and atom and averaged over about 0.1 eV, is highest (2.95) at the lower end of that range. Within 1.5 eV of the Fermi level it is lowest (0.35) at −0.75 eV.", "The remaining notes are on the crystal's structure and ground state.", "The magnetic order is undecided, since the lowest states are too close to rank with confidence."]}, "run_times": {"this_property": ["Our DFT code, r²SCAN single point with density of states (18 atoms, 6×6×6 k-mesh, 11×11×11 k-mesh for the density of states, spin-polarised): 3.6 min on 16 vCPUs (AMD EPYC)."]}}